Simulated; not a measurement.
{"formula": "CsGdHgSe3", "space_group": "Cmcm", "property": "lattice thermal conductivity", "of": {"temperature_K": 600}, "method": {"name": "the phonons' Boltzmann equation with three-phonon, four-phonon and isotope scattering but none by spins, and wave-like tunnelling between branches, on forces from r²SCAN+rVV10", "program": "The DFT code, phono3py 4.13 and FourPhonon 1.3, with our own scripts for the force constants", "known_error": "In our tests near 300 K, some in PBEsol, crystals that were too anharmonic for this method or had imaginary modes came out at 0.3 to 4 times the measured value."}, "notes": ["An element's sites are numbered in the order in which the structure lists them.", "Wavevectors q are in the reciprocal axes of the conventional cell. After ≡ comes the shortest equivalent one.", "The values leave out spin–orbit coupling.", "The remaining notes are on the crystal's structure and ground state.", "The gap in r²SCAN+rVV10 is typically 20 to 30% too narrow, by our tests.", "r²SCAN+rVV10 can choose the wrong magnetic order, or give one to a crystal that really has none."], "caution": "Some of these results are doubtful; see the notes after them.", "values": {"conductivity_W_per_m_K": null}, "structure": {"cell": {"a": 4.27, "b": 15.812, "c": 11.096}, "sites": [["Cs", "4c", 0, 0.2564, 0.25], ["Gd", "4a", 0, 0, 0], ["Hg", "4c", 0, 0.5479, 0.25], ["Se", "4c", 0, 0.9395, 0.25], ["Se", "8f", 0, 0.3768, 0.5421]], "relaxed_in": "r²SCAN+rVV10", "starting_structure": "a measured one from the Crystallography Open Database"}, "ground_state": {"method": "r²SCAN+rVV10", "program": "dft", "energy_above_hull_meV_per_atom": 0, "magnetic_order": "antiferromagnetic"}, "notes_on_the_results": {"notes": ["The conductivity isn't settled, since in displacements as large as thermal motion's at 600 K the cubic forces are 32.7% of the harmonic ones, and we trust force constants of the lattice at rest only up to 30%. Its phonons' widths are on average 6.8% of their frequencies. The fitted force constants give no imaginary phonon.", "The solution itself came to 0.52 W/(m K), as a mean over directions. That and the figures below may be far off, and count as no values. In our tests, crystals that were too anharmonic mostly came out at 0.4 to 0.9 times their measured conductivities, but CuI at 4 times. The force constants were fitted to the forces in 58 randomly displaced supercells, with Born charges found by perturbation theory with PBEsol, on the crystal as relaxed in that.", "By direction, the solution came to 0.71 W/(m K) along a, 0.26 along b and 0.58 along c.", "The forces are those of the antiferromagnetic state that was calculated, at 0 K. Its spins then have less symmetry than the crystal, so the fit averages the force constants over their domains, and misses the harmonic forces by 0.6%. Heat that the spins carry is left out, and so is their scattering of phonons. That scattering would lower the lattice's part, above all where the spins are disordered. In our test at 300 K, MnF₂, MnO and MnTe, and NiO and Fe₂O₃ with a U, came out at 0.7 to 1.4 times their measured conductivities, but Cr₂O₃ at 3.4 times.", "The heat capacity is 1.32 MJ/(m³ K). In displacements as large as classical thermal motion's, the cubic forces are 33% of the harmonic ones. The strongest bonds set that figure, which says little of a loosely held atom. Over all the modes, most of which carry little heat, the phonons' widths are on average 6.8% of their frequencies, and would be 4.5% without four-phonon scattering. Four-phonon collisions make 23% of the scattering of those that carry the heat.", "Half of the heat is carried by phonons below 27 cm⁻¹, and nine tenths below 84, in a spectrum that reaches 200. Half is carried by free paths of over 5.9 nm, in modes that hold 1.4% of the heat capacity. Half is carried by phonons that are faster than 1.4 km/s, and half by those that live longer than 4.7 ps. These medians follow whichever modes still carry the heat, so more scattering can raise them. Those figures are of the mean over directions. In the worst one, half of the heat is carried by modes that hold 0.26% of the heat capacity, and the carriers' velocities have a median component that way of 0.99 km/s, and their lifetimes a median of 8.4 ps. In the best, those are 1.2%, 1.3 km/s and 3.9 ps.", "By frequency, in steps of 20 cm⁻¹ from zero, the shares of the heat are 30, 35, 14, 9, 6 and 1%, with 5% above 120. By branch, counted from the lowest at each wavevector, the first 6 carry 15, 21, 24, 4, 3 and 2%, and the other 30 together 32%.", "These are the 8 modes with the largest shares of the heat on this mesh of 750 wavevectors, each with its number of equivalent wavevectors, its frequency, speed and lifetime, and their joint share: branch 3 at q = (1/15, 0, 0), ×2, 16 cm⁻¹, 2.9 km/s, 42 ps, 4.7%; branch 3 at q = (0, 0, 1/5), ×2, 20 cm⁻¹, 3.1 km/s, 15 ps, 2.3%; branch 2 at q = (1/15, 0, 0), ×2, 9 cm⁻¹, 1.7 km/s, 59 ps, 2.3%; branch 3 at q = (1/15, 1/5, 1/5), ×8, 25 cm⁻¹, 2.7 km/s, 7.2 ps, 2.2%; branch 3 at q = (1/15, 0, 1/5), ×4, 24 cm⁻¹, 2.8 km/s, 11 ps, 2.1%; branch 3 at q = (0, 1/5, 0), ×2, 10 cm⁻¹, 2.3 km/s, 36 ps, 1.9%; branch 3 at q = (0, 1/5, 1/5), ×4, 22 cm⁻¹, 3.0 km/s, 8.4 ps, 1.8%; branch 2 at q = (0, 0, 1/5), ×2, 10 cm⁻¹, 1.7 km/s, 39 ps, 1.7%. The modes nearest Γ also stand for the longer waves that the mesh misses, so their shares, and those of the lowest frequencies, depend on the mesh. The four-phonon rates are sampled at random, so the lifetime and share of a mode that is scattered mostly that way can be far off.", "It would be 30% higher without four-phonon scattering, the same with one isotope of each element, and the same by relaxation times, which treat every collision as resisting the flow. Tunnelling between modes gives 20% of it, or 0.11 W/(m K), which is left out of the shares of the heat above. Our own correction for the longest sound waves, which phono3py's mesh samples poorly, gives 10% of the conductivity. In grains of 100 nm, whose walls scatter every phonon, it is 0.46 W/(m K), or 88% as much. That includes 0.11 W/(m K) of tunnelling, which was calculated again with the walls' scattering added to the modes' widths. Of the heat in those grains, tunnelling aside, half is carried below 31 cm⁻¹ and nine tenths below 89, and the lowest three branches carry 53%. With tunnelling, the conductivity within such a grain is 0.61 W/(m K) along a, 0.23 along b and 0.52 along c. Tunnelling isn't calculated again for the mean values without four-phonon scattering and with one isotope of each element, but is held at 0.11 W/(m K).", "By the fitted force constants, the lowest optical mode at Γ is 34 cm⁻¹, moving the atoms mostly along b, with 67% of its kinetic energy on Hg, 17% on Cs and 16% on Se (11% on Se1); and the lowest mode of the waves that double the cell, at the zone-boundary point q = (1, 0, 0) ≡ (0, 1, 0), is 20 cm⁻¹, moving the atoms mostly along c, with 36% of its kinetic energy on Se (20% on Se2 and 16% on Se1), 33% on Hg and 31% on Gd. Under 40 cm⁻¹ the fit can be off by tens of cm⁻¹, and can hide a weak instability. A mode can be low because its atoms are heavy, so these shares needn't show which atom is held most loosely.", "At 600 K its phonons are strongly damped. Heat then also shifts their frequencies, which is left out, and can change the value by a third or more.", "A separate calculation of its harmonic spectrum, by frozen waves, found no imaginary mode at its own wavevectors."]}, "run_times": {"this_property": ["Drawing of randomly displaced supercells: 2 s on 4 vCPUs (AMD EPYC).", "r²SCAN+rVV10 single point, 62 runs (spin-polarised): from 53 s (72 atoms, 4 k-points) to 4.6 min (120 atoms, 2×2×2 k-mesh) on 16 vCPUs (AMD EPYC), summing to 1.9 h.", "PBEsol single point (24 atoms, 12 k-points, spin-polarised): 22 s on 4 vCPUs (AMD EPYC).", "PBEsol single point (24 atoms, 60 k-points, spin-polarised): 19 s on 16 vCPUs (AMD EPYC).", "PBEsol relaxation (24 atoms, 12 k-points, spin-polarised, 5 steps): 18 s on 16 vCPUs (AMD EPYC).", "PBEsol single point with band energies, 2 runs (24 atoms, 60 k-points, spin-polarised): 39 s (bands at 19 k-points) and 69 s (bands at 51 k-points) on 16 vCPUs (AMD EPYC).", "PBEsol DFPT permittivity and Born charges with their ground state (24 atoms, 36 k-points, further k-points of its own for the field's response, spin-polarised): 4.1 min on 16 vCPUs (AMD EPYC).", "phono3py and FourPhonon, phonon Boltzmann transport with three-phonon scattering and randomly sampled four-phonon processes, after a fit of force constants to given forces (12 atoms, 750 three-phonon q-points): 3.5 min on 16 vCPUs (AMD EPYC).", "Together these used 33 vCPU-hours."]}}